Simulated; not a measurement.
{"formula": "Ag3InTiSe4", "space_group": "P-43m", "property": "dielectric response", "method": {"name": "r²SCAN perturbation theory for the field, and r²SCAN+rVV10 finite displacements for the vibrations, at 0 K", "program": "dft", "known_error": "In our tests against measurements, in r²SCAN, electronic permittivities over 5, in transition metals' compounds, were typically 16% too high (12 crystals), and static ones under 20 in those compounds were 13% off (10, mostly measured at room temperature)."}, "notes": ["In our tests on crystals that have gaps under 1.5 eV and no Pb or Bi, the electronic permittivity was up to 40% off.", "The indices and the reflectance, at normal incidence, hold well below the gap and above the vibrations, and the polarisability is by Clausius and Mossotti's relation.", "Tensors have x along a and y in the plane of a and b, and a Born tensor is that of the atom at its site's listed position, with a row for each direction of the field.", "The listed frequencies are harmonic, at Γ and transverse, with each degenerate set given once. Stability away from Γ wasn't calculated.", "The static permittivity is for a cell that keeps its shape, so it leaves out any part from a piezoelectric strain.", "The remaining notes are on the crystal's structure and ground state.", "r²SCAN+rVV10 puts Cu's and Ag's filled d levels too high, so such a compound's gap is typically 0.6 to 1.1 eV too narrow, and can close."], "caution": "Some of these results are doubtful; see the notes after them.", "structure": {"cell": {"a": 6.29}, "sites": [["Ag", "3c", 0, 0.5, 0.5], ["In", "1a", 0, 0, 0], ["Ti", "1b", 0.5, 0.5, 0.5], ["Se", "4e", 0.2763, 0.2763, 0.2763]], "relaxed_in": "r²SCAN+rVV10", "starting_structure": "a calculated one from the Open Quantum Materials Database"}, "values": {"static_permittivity": 11.0, "electronic_permittivity": 7.5, "ionic_permittivity": 3.52, "refractive_index": 2.74, "principal_refractive_indices": [2.738, 2.738, 2.738], "birefringence": 0.0, "reflectance_below_the_gap": 0.216, "electronic_polarisability_Å3_per_formula_unit": 40.6, "static_permittivity_tensor": [[11.0, 0, 0], [0, 11.0, 0], [0, 0, 11.0]], "electronic_permittivity_tensor": [[7.5, 0, 0], [0, 7.5, 0], [0, 0, 7.5]], "born_charges_e": [{"site": "Ag", "mean": 0.59, "tensor": [[0.64, 0, 0], [0, 0.57, 0], [0, 0, 0.57]]}, {"site": "In", "mean": 2.41}, {"site": "Ti", "mean": 2.0}, {"site": "Se", "mean": -1.55, "tensor": [[-1.55, -1.01, -1.01], [-1.01, -1.55, -1.01], [-1.01, -1.01, -1.55]]}], "infrared_active_frequencies_cm-1": [56, 94, 113, 167, 303], "permittivity_that_each_adds": [1.01, 0.07, 1.95, 0.01, 0.48], "other_optical_frequencies_cm-1": [26, 145, 158, 211], "highest_polar_longitudinal_frequency_cm-1": 313}, "ground_state": {"method": "r²SCAN+rVV10", "program": "dft", "energy_above_hull_meV_per_atom": 162, "magnetic_order": "none"}, "notes_on_the_results": {"notes": ["Of the 3.52 that the ions add to the mean permittivity, 1.95 comes from the vibration at 113 cm⁻¹ (kinetic energy 52% Se, 22% Ag, 14% Ti and 11% In), 1.01 from that at 56 cm⁻¹ (71% In, 18% Ag and 11% Se) and 0.48 from that at 303 cm⁻¹ (77% Ti and 22% Se). The polar vibrations' mean frequency, weighted by what each adds and taken over inverse squares, is 85 cm⁻¹.", "The lowest optical vibration's kinetic energy is 75% Ag and 25% Se, and the highest one's 77% Ti and 22% Se.", "The stiffness against its softest strain is too small, or too uncertain, to tell whether the structure is mechanically stable."]}, "run_times": {"this_property": ["r²SCAN+rVV10 finite-difference Γ-point phonons with their ground state (9 atoms, 54 k-points): 34 s on 16 vCPUs (Intel Xeon).", "r²SCAN DFPT permittivity and Born charges with their ground state (9 atoms, 54 k-points, further k-points of its own for the field's response): 51 s on 4 vCPUs (Intel Xeon).", "Together these used 12 vCPU-minutes."]}}